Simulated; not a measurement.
{"formula": "Mg2Cd2TeSe3", "space_group": "C2", "property": "point defect", "of": {"defect": "Ho on Cd's site"}, "method": {"name": "HSE06 supercell at one k-point, with the atoms held where r²SCAN+rVV10 left them after a search in PBEsol, and corrected for its size, with the 4f electrons of Ho held in the core, as many as Ho³⁺ has", "program": "VASP 6.6.1, with our DFT code for the band gap and the permittivities, and pydefect 0.10.1 for the correction", "known_error": "This sort of defect wasn't checked systematically, but donors' levels deeper than 0.1 eV were 0.3 eV from measured ones on average, and anion vacancies' 0.5 eV; any level at which the 4f shell of Ho gains or loses an electron is missing, and so is any charge that needs one."}, "notes": ["Charges from +1 to −1 were calculated, in a supercell of 48 atoms whose images lie 11.5 Å apart. There, at one mean-value k-point, away from Γ, VASP relaxed twelve defect structures with PBEsol, and then, with r²SCAN+rVV10, the best at each charge that the defect held. A relaxation stops, often at its first step in the second functional, once it is predicted to gain under 4 meV more in the first or 8 meV in the second, and that gain is counted. One that runs out of steps may have up to 50 meV left. The size correction (after Kumagai and Oba) uses a static permittivity of 8.2 to 8.3 by axis.", "Only the nearest neighbours are listed, so longer bonds may be left out.", "A shallow level's depth isn't the hybrid's own, since the model takes its mass and permittivity from the study in r²SCAN.", "The remaining notes are on the crystal's structure and ground state.", "The gap in r²SCAN+rVV10 is typically 20 to 30% too narrow, by our tests.", "With spin–orbit coupling a gap in r²SCAN+rVV10 is usually too narrow, so it needn't be nearer the real one than the gap without."], "values": {"host_band_gap_eV": 2.38, "stable_charges": [1, 0], "transition_levels": [{"charges": "+1/0", "above_valence_band_eV": 2.35, "below_conduction_band_eV": 0.04, "kind": "shallow donor"}]}, "structure": {"cell": {"a": 13.672, "b": 6.128, "c": 6.129, "beta": 116.44}, "sites": [["Mg", "4c", 0.132, 0, 0.3975], ["Cd", "4c", 0.128, 0.4753, 0.8691], ["Te", "2a", 0, 0.7496, 0], ["Se", "2b", 0, 0.2245, 0.5], ["Se", "4c", 0.25, 0.2359, 0.2595]], "relaxed_in": "r²SCAN+rVV10", "starting_structure": "a calculated one from the Open Quantum Materials Database"}, "ground_state": {"method": "r²SCAN+rVV10", "program": "our DFT code", "energy_above_hull_meV_per_atom": 49, "magnetic_order": "none"}, "notes_on_the_results": {"notes": ["VASP then ran HSE06 on four of the defect's structures and on the perfect cell, with the atoms held. Those are the states that were stable in r²SCAN or might become so, and the hybrid hasn't tested any other charge. The valence-band top is the perfect cell's highest level, moved by r²SCAN's step from its k-point to the true top, and the gap of 2.4 eV is HSE06's by our DFT code. These values leave out spin–orbit coupling, which narrows the ground state's gap by 0.15 eV.", "As the Fermi level rises through the gap, the defect's charge goes from +1 to 0. (+1/0) is shallow: no deeper state of its electron was found, and a hydrogen-like model with a calculated band mass of 0.18 free-electron masses binds it by roughly 0.036 eV. No negative state was found to be stable in the gap (though the crossing (+1/−1) lies only 0.31 eV inside the conduction band).", "Counting from the valence-band top, the study from r²SCAN+rVV10's energies, in the same gap, has (+1/0) shallow, about 0.036 eV from the conduction-band bottom by a hydrogen-like model.", "At a charge of +1, it has 3 Se at 2.72 Å and 1 Te at 2.90 Å, where Cd had 3 Se at 2.66 Å and 1 Te at 2.79 Å.", "The 4f electrons of Ho are held in the core, so any band edge, level or trapping that they would bring is left out. At a charge of −1 the extra electrons spread widely from each of the search's usual starting structures that settled in PBEsol, whose conduction band lies too low. So four distorted starting structures were relaxed again at a k-point where that band lies 0.69 eV higher. The lowest structure that kept those electrons localised was relaxed in r²SCAN+rVV10 at the usual k-point, and kept them there too."]}, "run_times": {"this_property": ["Our DFT code, r²SCAN single point, 2 runs (8 atoms): 8 s (36 k-points) and 30 s (200 k-points) on 4 vCPUs.", "Our DFT code, r²SCAN single point with band energies (8 atoms, 36 k-points, bands at 106 k-points): 9 s on 16 vCPUs (AMD EPYC).", "Our DFT code, r²SCAN single point with band energies, 2 runs (8 atoms): 8 s (75 k-points, bands at 4 k-points) and 13 s (36 k-points, bands at 5 k-points) on 4 vCPUs.", "Our DFT code, HSE06 single point (8 atoms, 48 k-points): 44 s on 16 vCPUs (AMD EPYC).", "Our DFT code, r²SCAN DFPT Γ-point phonons, permittivity and Born charges with their ground state (8 atoms, 72 k-points, 7×7×7 k-mesh for the density and further k-points of its own for the field's response): 2.6 min on 16 vCPUs (AMD EPYC).", "pydefect, finite-size charge corrections, 14 runs: 2 to 3 s each on 4 vCPUs (AMD EPYC), summing to 35 s.", "Its runs, timed or not, include those on the perfect crystal, and the semilocal search for the defect's structures."]}}